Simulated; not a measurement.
{"formula": "Y5C2I9", "space_group": "P2_1/c", "property": "electric field gradients and quadrupole couplings", "method": {"name": "r²SCAN+rVV10", "program": "dft", "known_error": "In our tests on 74 crystals, 83 quadrupole couplings of various elements lay typically 10% from the measured ones, and within 25% four times in five, though small ones can be far off."}, "notes": ["The gradients are for atoms at rest. Vzz is the tensor's principal value of largest size. A coupling is the size of eQVzz/h, for the isotope's tabulated quadrupole moment Q (Stone, IAEA, INDC(NDS)-0833, 2021). A site's number counts its element's sites in the structure's order.", "Spin–orbit coupling is left out, which can move the gradients at and beside I. In our tests it moved some heavy elements' by next to nothing, and Bi's in Bi₂Se₃ by over half."], "caution": "Some of these results are doubtful; see the notes after them.", "structure": {"cell": {"a": 10.491, "b": 17.16, "c": 14.014, "beta": 121.21}, "sites": [["Y", "4e", 0.0073, 0.0542, 0.2536], ["Y", "4e", 0.0142, 0.6573, 0.7187], ["Y", "4e", 0.1549, 0.042, 0.0356], ["Y", "4e", 0.2042, 0.6802, 0.5531], ["Y", "4e", 0.3463, 0.5573, 0.8039], ["C", "4e", 0.0704, 0.5304, 0.6645], ["C", "4e", 0.1239, 0.5854, 0.6172], ["I", "4e", 0.0969, 0.0658, 0.6507], ["I", "4e", 0.0991, 0.6893, 0.1427], ["I", "4e", 0.1005, 0.1984, 0.1687], ["I", "4e", 0.2912, 0.1778, 0.967], ["I", "4e", 0.3068, 0.684, 0.9438], ["I", "4e", 0.3123, 0.565, 0.4451], ["I", "4e", 0.3162, 0.0604, 0.4613], ["I", "4e", 0.4776, 0.0662, 0.2388], ["I", "4e", 0.4911, 0.1833, 0.7485]], "relaxed_in": "r²SCAN+rVV10", "starting_structure": "a measured one from the Crystallography Open Database"}, "values": {"sites": {"Y1": {"Vzz_1e21_V_per_m2": -7.95, "asymmetry": 0.35}, "Y2": {"Vzz_1e21_V_per_m2": 1.91, "asymmetry": 0.68}, "Y3": {"Vzz_1e21_V_per_m2": -5.19, "asymmetry": 0.86}, "Y4": {"Vzz_1e21_V_per_m2": -7.39, "asymmetry": 0.4}, "Y5": {"Vzz_1e21_V_per_m2": 3.49, "asymmetry": 0.27}, "C1": {"Vzz_1e21_V_per_m2": -2.11, "asymmetry": 0.08}, "C2": {"Vzz_1e21_V_per_m2": -2.13, "asymmetry": 0.08}, "I1": {"Vzz_1e21_V_per_m2": -15.6, "asymmetry": 0.53, "Vzz_axis": "at 90° to its shortest bond (to Y)", "isotope": "127I", "quadrupole_coupling_size_MHz": 260, "highest_NQR_line_MHz": 74.4}, "I2": {"Vzz_1e21_V_per_m2": -21.3, "asymmetry": 0.66, "Vzz_axis": "at 89° to its shortest bond (to Y)", "isotope": "127I", "quadrupole_coupling_size_MHz": 354, "highest_NQR_line_MHz": 98.9}, "I3": {"Vzz_1e21_V_per_m2": 9.07, "asymmetry": 0.33, "Vzz_axis": "towards a neighbouring Y", "isotope": "127I", "quadrupole_coupling_size_MHz": 151, "highest_NQR_line_MHz": 44.3}, "I4": {"Vzz_1e21_V_per_m2": -18.3, "asymmetry": 0.88, "Vzz_axis": "at 87° to its shortest bond (to Y)", "isotope": "127I", "quadrupole_coupling_size_MHz": 304, "highest_NQR_line_MHz": 82.0}, "I5": {"Vzz_1e21_V_per_m2": -24.2, "asymmetry": 0.92, "Vzz_axis": "at 89° to its shortest bond (to Y)", "isotope": "127I", "quadrupole_coupling_size_MHz": 403, "highest_NQR_line_MHz": 108}, "I6": {"Vzz_1e21_V_per_m2": 6.23, "asymmetry": 0.16, "Vzz_axis": "along a", "isotope": "127I", "quadrupole_coupling_size_MHz": 104, "highest_NQR_line_MHz": 30.9}, "I7": {"Vzz_1e21_V_per_m2": -21.3, "asymmetry": 0.76, "Vzz_axis": "at 88° to its shortest bond (to Y)", "isotope": "127I", "quadrupole_coupling_size_MHz": 354, "highest_NQR_line_MHz": 97.4}, "I8": {"Vzz_1e21_V_per_m2": -17.9, "asymmetry": 0.88, "Vzz_axis": "at 88° to its shortest bond (to Y)", "isotope": "127I", "quadrupole_coupling_size_MHz": 298, "highest_NQR_line_MHz": 80.3}, "I9": {"Vzz_1e21_V_per_m2": -15.4, "asymmetry": 0.53, "Vzz_axis": "at 89° to its shortest bond (to Y)", "isotope": "127I", "quadrupole_coupling_size_MHz": 256, "highest_NQR_line_MHz": 73.1}}}, "ground_state": {"method": "r²SCAN+rVV10", "program": "dft", "energy_above_hull_meV_per_atom": 0, "magnetic_order": "none"}, "notes_on_the_results": {"notes": ["By Löwdin's projections, I2's p orbital along the axis of Vzz holds 1.88 electrons, and the two across it 1.73 each on average; I5's p orbital along the axis of Vzz holds 1.88 electrons, and the two across it 1.73 each on average; I7's p orbital along the axis of Vzz holds 1.87 electrons, and the two across it 1.73 each on average. These counts move charge from anions to cations, so they compare only between sites with like neighbours, and to about 0.03 electron. In our tests an imbalance of under 0.2 electron followed the gradient poorly.", "Where the asymmetry is near 1, Vzz's sign and axis say little.", "The remaining notes are on the crystal's structure and ground state.", "At its size, the gap in r²SCAN+rVV10 is typically 20 to 40% too narrow, by our tests, and can be under half the real one."]}, "run_times": {"this_property": ["r²SCAN+rVV10 single point with electric field gradients (64 atoms, 20 k-points): 2.7 min on 16 vCPUs (Intel Xeon).", "r²SCAN+rVV10 single point (64 atoms, 20 k-points): 4.2 min on 16 vCPUs (Intel Xeon).", "Together these used 1.8 vCPU-hours."]}}